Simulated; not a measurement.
{"formula": "CuSc0.733Ga0.267O2", "space_group": "R-3m", "property": "random alloy", "of": {"alloy": "CuSc1-xGaxO2", "x": 0.267}, "method": {"name": "r²SCAN on a special quasirandom cell of 120 atoms, at 0 K and without the entropy of mixing; the gap is HSE06's without spin–orbit coupling, self-consistent on one k-point, plus what a dense mesh adds in the end members, and with degenerate band edges averaged", "program": "The DFT code, and icet 4.0 for the arrangement", "known_error": "In our tests on 80 compounds of Cu or Ag, HSE06 missed the measured gap by 0.35 eV on average, and was usually too narrow; in 15 alloys, mostly of tetrahedral semiconductors, its bowing was 0.2 eV off on average."}, "notes": ["The distances are means over each shared site's 6 nearest atoms.", "r²SCAN binds monovalent Cu in oxides too weakly against divalent Cu and the metal, by about 0.1 eV for each Cu atom in our test against measurement. So it makes Cu₂O unstable against CuO and Cu, though the real one is stable.", "Coordinates of k are in the reciprocal axes of the conventional cell."], "structure": {"cell": {"a": 3.152, "c": 17.056}, "sites": [["Cu", "3a", 0, 0, 0], [{"Sc": 0.733, "Ga": 0.267}, "3b", 0, 0, 0.5], ["O", "6c", 0, 0, 0.1071]], "relaxed_in": "r²SCAN", "starting_structure": "one between the relaxed CuScO2 and CuGaO2, both begun in the structure of CuScO2, which is a measured one from the Crystallography Open Database"}, "values": {"band_gap_eV": 3.41, "band_gap_with_spin_orbit_eV": 3.4, "gap_type": "indirect", "valence_top_at": "near k = (0.32, 0.33, 0.34)", "conduction_bottom_at": "Γ", "least_direct_gap_eV": 3.72, "gaps_to_the_conduction_edge_at_other_points_eV": {"zone-boundary point k = (0.5, 0, 0.5)": 3.61}, "bowing_at_this_x_eV": 1.28, "end_members_gaps_in_this_structure_eV": {"CuScO2": 3.6, "CuGaO2": 2.45}, "mixing_energy_meV_per_atom": 21.5, "interaction_parameter_eV_per_shared_site": 0.439, "formation_energy_eV_per_atom": -2.281, "density_g_per_cm3": 4.99, "volume_Å3_per_atom": 12.23, "volume_above_vegards_law_percent": 0.1, "mean_nearest_neighbour_distances_Å": {"Sc–O": 2.11, "Ga–O": 2.01}}, "ground_state": {"method": "r²SCAN", "program": "dft", "energy_above_hull_meV_per_atom": 30}, "notes_on_the_results": {"notes": ["The bowing is of the gap from near k = (0.32, 0.33, 0.34) to Γ, which is 4.08 eV in CuScO2 and 2.49 in CuGaO2.", "Among measured and predicted phases the hull is of Sc2O3 (Ia-3), CuGaO2 (R-3m), CuO (C2/c) and Cu, and lies 9 meV per atom below the end members in this structure, from which the mixing energy is taken.", "The structure is the supercell's average, in CuScO2's symmetry, and the atoms lie up to 0.15 Å from its sites. A learned potential took the relaxation's first steps, and DFT finished it.", "The formation energy is relative to fcc Cu, α-Ga, hcp Sc (ferromagnetic in r²SCAN, unlike the real metal; the moments lower that metal by about 40 meV per Sc atom) and O₂ molecules."]}, "run_times": {"this_property": ["r²SCAN single point, 2 runs (4 atoms): 4 s (196 k-points, spin-polarised) and 4 s (864 k-points) on 4 vCPUs (AMD EPYC).", "r²SCAN relaxation (4 atoms, 196 k-points, 5 steps): 4 s on 4 vCPUs (AMD EPYC).", "r²SCAN single point with band energies, 3 runs (4 atoms, 196 k-points): from 3 s (bands at 31 k-points) to 4 s (bands at 150 k-points) on 4 vCPUs (AMD EPYC), summing to 10 s.", "The learned potential PET-MAD, first guess at the structure, which DFT may not use (4 atoms): 11 s on 4 vCPUs (AMD EPYC).", "r²SCAN single point, 5 runs (4 atoms): from 5 s (256 k-points, spin-polarised) to 7 s (240 k-points) on 4 vCPUs (AMD EPYC), summing to 30 s.", "r²SCAN relaxation, 3 runs (4 atoms): from 5 s (196 k-points, 2 steps) to 7 s (256 k-points, 5 steps) on 4 vCPUs (AMD EPYC), summing to 18 s.", "r²SCAN relaxation (120 atoms, 2×2×2 k-mesh, 4 steps): 91 s on 16 vCPUs (AMD EPYC).", "r²SCAN single point with band energies, 4 runs (4 atoms): from 4 s (256 k-points, bands at 25 k-points) to 7 s (256 k-points, bands at 155 k-points) on 4 vCPUs (AMD EPYC), summing to 21 s.", "r²SCAN single point with band energies (120 atoms, 1 k-point, bands at 25 k-points): 2.7 min on 16 vCPUs (AMD EPYC).", "The learned potential PET-MAD, relaxations of the shaken end members, with the choice of their supercell (120 atoms): 66 s on 4 vCPUs (AMD EPYC).", "HSE06 single point with band energies, 4 runs (4 atoms, bands at 7 k-points): from 8 s (30 k-points) to 15 s (432 k-points) on 16 vCPUs (AMD EPYC), summing to 44 s.", "icet and the learned potential PET-MAD, search for a special quasirandom structure, and its relaxation to start DFT from (120 atoms): 69 s on 4 vCPUs (AMD EPYC).", "r²SCAN+SOC single point with band energies, 2 runs (4 atoms, 30 k-points, bands at 7 k-points): 6 to 7 s each on 4 vCPUs (AMD EPYC).", "HSE06 single point with unfolded bands (120 atoms, 1 k-point, bands at 6 k-points): 73 min on 16 vCPUs (AMD EPYC).", "Together these used 21 vCPU-hours.", "Its runs, timed or not, include those on its pure end members."]}}